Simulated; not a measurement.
{"formula": "YZr3Ir2", "space_group": "Pmc2_1", "property": "electric field gradients and quadrupole couplings", "method": {"name": "r²SCAN", "program": "dft", "known_error": "These runs use's own PAW data, which differ from the ground state's."}, "notes": ["The gradients are for atoms at rest. Vzz is the tensor's principal value of largest size. A coupling is the size of eQVzz/h, for the isotope's tabulated quadrupole moment Q (Stone, IAEA, INDC(NDS)-0833, 2021). A site's number counts its element's sites in the structure's order.", "Spin–orbit coupling is left out, which can move the gradients at and beside Ir. In our tests it moved some heavy elements' by next to nothing, and Bi's in Bi₂Se₃ by over half."], "caution": "Some of these results are doubtful; see the notes after them.", "structure": {"cell": {"a": 4.561, "b": 8.225, "c": 6.841}, "sites": [["Y", "2a", 0, 0.0722, 0], ["Zr", "2a", 0, 0.3373, 0.363], ["Zr", "2b", 0.5, 0.1741, 0.6559], ["Zr", "2b", 0.5, 0.4238, 0.019], ["Ir", "2a", 0, 0.3421, 0.753], ["Ir", "2b", 0.5, 0.172, 0.2661]], "relaxed_in": "r²SCAN", "starting_structure": "a calculated one from the Alexandria database"}, "values": {"sites": {"Y": {"Vzz_1e21_V_per_m2": 1.12, "asymmetry": 0.51}, "Zr1": {"Vzz_1e21_V_per_m2": 3.99, "asymmetry": 0.14, "isotope": "91Zr", "quadrupole_coupling_size_MHz": 17.0, "highest_NQR_line_MHz": 5.08}, "Zr2": {"Vzz_1e21_V_per_m2": -4.43, "asymmetry": 0.68, "isotope": "91Zr", "quadrupole_coupling_size_MHz": 18.9, "highest_NQR_line_MHz": 5.26}, "Zr3": {"Vzz_1e21_V_per_m2": -4.26, "asymmetry": 0.07, "isotope": "91Zr", "quadrupole_coupling_size_MHz": 18.1, "highest_NQR_line_MHz": 5.44}, "Ir1": {"Vzz_1e21_V_per_m2": 19.3, "asymmetry": 0.21, "Vzz_axis": "at 26° to its shortest bond (to Zr)", "isotope": "191Ir", "quadrupole_coupling_size_MHz": 380, "highest_NQR_line_MHz": 191}, "Ir2": {"Vzz_1e21_V_per_m2": 23.3, "asymmetry": 0.48, "Vzz_axis": "at 13° to its shortest bond (to Zr)", "isotope": "191Ir", "quadrupole_coupling_size_MHz": 459, "highest_NQR_line_MHz": 238}}}, "ground_state": {"method": "r²SCAN", "program": "dft", "energy_above_hull_meV_per_atom": 19, "magnetic_order": "none"}, "notes_on_the_results": {"notes": ["By Löwdin's projections in the DFT code, Ir1's d orbitals hold 7.97 electrons, and dxy + dx²−y² − (dxz + dyz)/2 − dz² is −0.04, with z along the axis of Vzz; Ir2's d orbitals hold 7.99 electrons, and dxy + dx²−y² − (dxz + dyz)/2 − dz² is +0.02, with z along the axis of Vzz. These counts move charge from anions to cations, so they compare only between sites with like neighbours, and to about 0.03 electron. A positive imbalance makes Vzz more positive, but uneven p orbitals, which aren't counted, often outweigh it.", "The gradient at Ir1 and Ir2 is less sure than the known error says.", "At Y, Zr1, Zr2 and Zr3, a coarser mesh of k-points may change the gradient by up to a quarter, or by 0.04 × 10²¹ V/m² where it is small."]}, "run_times": {"this_property": ["r²SCAN single point with electric field gradients (12 atoms, 756 k-points): 1.8 min on 4 vCPUs (Intel Xeon).", "r²SCAN single point with electric field gradients on a coarser k-mesh as a check (12 atoms, 360 k-points): 2.9 min on 4 vCPUs (Intel Xeon).", "r²SCAN single point (12 atoms, 360 k-points): 25 s on 16 vCPUs (AMD EPYC).", "Together these used 25 vCPU-minutes."]}}